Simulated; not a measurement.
{"formula": "Ca3InAs3", "space_group": "Pnma", "property": "relaxed structure and formation energy", "method": {"name": "r²SCAN+rVV10", "program": "dft"}, "notes": ["A learned potential took the relaxation's first steps, and DFT finished it. No distortion of lower symmetry was looked for, except any that an order of spins or orbitals brings, so the crystal may be unstable against one.", "The hull is built from a list of measured and predicted phases of these elements, in the same method. Most of those were relaxed by a learned potential and then loosely by DFT, which in a few left the potential's cell as it was.", "A label such as Ca1 counts that element's sites, in the structure's order.", "The formation energy is relative to fcc Ca, fcc In and grey As.", "Our list of phases has no other structure of this formula, so none was compared."], "caution": "Some of these results are doubtful; see the notes after them.", "structure": {"cell": {"a": 12.276, "b": 4.255, "c": 13.707}, "sites": [["Ca", "4c", 0.0619, 0.25, 0.1053], ["Ca", "4c", 0.2694, 0.25, 0.2871], ["Ca", "4c", 0.3448, 0.25, 0.0037], ["In", "4c", 0.0548, 0.25, 0.6999], ["As", "4c", 0.0506, 0.25, 0.3666], ["As", "4c", 0.108, 0.25, 0.8897], ["As", "4c", 0.2581, 0.25, 0.6261]], "relaxed_in": "r²SCAN+rVV10", "before_relaxation": {"source": "a calculated one from the Alexandria database", "space_group": "Pnma", "cell": {"a": 12.399, "b": 4.292, "c": 13.875}, "sites": [["Ca", "4c", 0.0611, 0.25, 0.1052], ["Ca", "4c", 0.2691, 0.25, 0.2875], ["Ca", "4c", 0.3452, 0.25, 0.0058], ["In", "4c", 0.0541, 0.25, 0.7003], ["As", "4c", 0.0513, 0.25, 0.3678], ["As", "4c", 0.1084, 0.25, 0.8901], ["As", "4c", 0.2587, 0.25, 0.6263]]}}, "values": {"formation_energy_eV_per_atom": -1.196, "energy_above_hull_meV_per_atom": 0, "cohesive_energy_eV_per_atom": 3.83, "band_gap_eV": 1.09, "gap_is_direct": true, "least_direct_gap_eV": 1.09, "density_g_per_cm3": 4.27, "volume_Å3_per_atom": 25.57, "magnetic_order": "none", "dimensions_of_bonding": 3, "is_polar": false, "nearest_neighbours_Å": {"In–As": 2.65, "Ca–As": 2.9}, "neighbours": {"Ca1": "6 As (5 at 2.98 to 3.08 and 1 at 3.58 Å) and 1 Ca at 3.56 Å [CaAs₆ octahedron, uneven bonds, angles 86 to 99°]", "Ca2": "5 As (1 at 2.90, 2 at 2.96 and 2 at 3.08 Å) and 2 In at 3.26 Å", "Ca3": "6 As at 2.99 to 3.30 Å [CaAs₆ octahedron, uneven bonds, angles 84 to 94°]", "In": "4 As (2 at 2.65, 1 at 2.68 and 1 at 2.69 Å) and 2 Ca at 3.26 Å [InAs₄ tetrahedron, angles 98 to 117°]", "As1": "2 In at 2.65 Å and 5 Ca (4 at 2.90 to 3.12 and 1 at 3.58 Å)", "As2 and As3": "1 In at 2.68 to 2.69 Å and 6 Ca at 2.96 to 3.30 Å"}, "lowest_mixture_of_other_formulas": [{"formula": "Ca11InAs9", "space_group": "Iba2", "share_of_atoms": 0.5, "formation_energy_eV_per_atom": -1.341, "structure_is_by_analogy": true}, {"formula": "Ca3In2As4", "space_group": "Pnnm", "share_of_atoms": 0.482, "formation_energy_eV_per_atom": -1.04, "structure_is_from": "the Materials Project"}, {"formula": "CaIn2", "space_group": "P6_3/mmc", "share_of_atoms": 0.018, "formation_energy_eV_per_atom": -0.596, "structure_is_from": "the Materials Project"}], "energy_above_that_mixture_meV_per_atom": -13}, "notes_on_the_results": {"notes": ["Through its 6 As, Ca1 shares faces with 2 Ca, edges with 5 Ca and 2 In, and corners with 13 Ca (Ca–As–Ca 124 to 152°) and 3 In. Through its 5 As, Ca2 shares a face with 1 Ca, edges with 6 Ca and 2 In, and corners with 9 Ca (Ca–As–Ca 124 to 167°) and 2 In. Through its 6 As, Ca3 shares a face with 1 Ca, edges with 7 Ca and 3 In, and corners with 10 Ca (Ca–As–Ca 126 to 167°) and 3 In. Through its 4 As, In shares edges with 7 Ca, and corners with 8 Ca and 2 In (In–As–In 107°).", "The relaxed crystal is itself among the listed phases, one built by analogy with a form of Ca₃AlAs₃.", "No moments survive from a start with parallel spins.", "The band gap is direct, at Γ.", "At its size, the gap in r²SCAN+rVV10 is typically 20 to 40% too narrow, by our tests, and can be under half the real one."], "on_the_method": {"known_error": "On compounds with a large volume per atom in our tests, it missed measured formation enthalpies by 0.06 eV per atom and volumes by 1.7% on average. Its competing phases and elements may have used any of our builds. Put on one zero, their energies agreed within 0.13 meV per atom in nine of ten, but about one magnetic run in fifty ended in another state."}}, "run_times": {"relaxation_and_ground_state": ["The learned potential PET-MAD, first guess at the structure, which DFT may not use (28 atoms): 16 s on 4 vCPUs (AMD EPYC).", "r²SCAN+rVV10 single point, 2 runs (28 atoms): 11 s (12 k-points, spin-polarised) and 21 s (81 k-points) on 16 vCPUs (AMD EPYC).", "r²SCAN+rVV10 relaxation (28 atoms, 12 k-points, 5 steps): 21 s on 16 vCPUs (AMD EPYC).", "r²SCAN+rVV10 single point with band energies, 2 runs (28 atoms, 12 k-points): 11 s (bands at 4 k-points) and 29 s (bands at 45 k-points) on 16 vCPUs (AMD EPYC).", "Together these used 26 vCPU-minutes."]}}